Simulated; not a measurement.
{"formula": "ErPt3", "space_group": "Pm-3m", "property": "relaxed structure and ground state", "method": {"name": "AM05", "program": "VASP 6.6.1", "in_general": "The crystal is relaxed with density functional theory in VASP, a plane-wave PAW code, using AM05, a GGA functional, with spin. DFT starts from a learned potential's guess (PET-MAD or PET-OMat) where that lies near the starting structure, and from the starting structure too where the guess goes far. A few collinear magnetic orders are tried wherever a moment survives, and the relaxation keeps the starting symmetry unless such an order lowers it. All this is at 0 K, for perfectly ordered crystals, without zero-point energy, spin–orbit coupling, a Hubbard U or long-range dispersion forces. VASP gives the energies, forces and stresses, and our own optimiser moves the atoms and the cell, with the stress corrected for the finite cutoff.", "caveats": ["Holding 4f in the core can leave false steps in formation energy against La and Lu, which keep it in the valence. We haven't measured them in AM05. A frozen 4f shell overstates the lanthanides' contraction. In our r²SCAN tests against measured cells, insulators' volumes were typically 2% too large with Pr or Nd and 1 to 2% too small with Dy to Tm, against 0.5% too large with Y, La or Lu.", "Our PAW files hold the 4f electrons of Er in the core, as those of a trivalent ion, so its 4f moments and levels are left out unless a method treats that shell by name."]}, "notes": ["Er is calculated as trivalent, with its 4f electrons held in the core, so their moment and levels are left out.", "Holding 4f in the core can leave false steps in formation energy against La and Lu, which keep it in the valence. We haven't measured them in AM05. A frozen 4f shell overstates the lanthanides' contraction. In our r²SCAN tests against measured cells, insulators' volumes were typically 2% too large with Pr or Nd and 1 to 2% too small with Dy to Tm, against 0.5% too large with Y, La or Lu."], "values": {"volume_Å3_per_atom": 16.37, "density_g_per_cm3": 19.09, "formation_energy_eV_per_atom": -1.049, "band_gap_eV": 0.0, "magnetic_order_without_4f_moments": "none"}, "structure": {"cell": {"a": 4.03}, "sites": [["Er", "1a", 0, 0, 0], ["Pt", "3c", 0, 0.5, 0.5]], "relaxed_in": "AM05", "starting_structure": "a measured one from the Crystallography Open Database", "before_relaxation": {"space_group": "Pm-3m", "cell": {"a": 4.052}, "sites": [["Er", "1a", 0, 0, 0], ["Pt", "3c", 0, 0.5, 0.5]]}}, "measured": ["Measured at an unlisted temperature: a = 4.052 Å (Erdmann and Keller, Journal of Solid State Chemistry 7, 40, 1973; COD 1524324). The relaxed volume is 1.6% smaller."], "notes_on_the_results": {"notes": ["Relaxed ErPt₃: space group Pm-3m, 4 atoms in the primitive cell, 16.37 Å³ per atom, 19.09 g/cm³", "Neighbours: Er has 12 Pt at 2.85 Å [cuboctahedron]. Pt has 4 Er at 2.85 Å and 8 Pt at 2.85 Å [cuboctahedron].", "Formation energy: −1.049 eV per atom, from hcp Er (space group P6_3/mmc) and fcc Pt (space group Fm-3m).", "Magnetism: no moments. No lower state came from starting with parallel spins. Er's 4f moment is left out, since its 4f electrons are held in the core.", "Band gap (AM05): none, so it is a metal. The density of states at the Fermi level, averaged over about 0.1 eV, is 0.75 per eV per atom."]}, "run_times": {"this_calculation": ["The learned potential PET-OMat, first guess at the structure, which DFT may not use (4 atoms): 12 s on 4 vCPUs (Intel Xeon).", "VASP, AM05 single point, 3 runs (4 atoms, light settings): from 10 s (5×5×5 k-mesh, spin-polarised) to 15 s (500 k-points) on 16 vCPUs, summing to 39 s.", "The learned potential PET-OMat, finite-difference Hessian to precondition DFT's relaxation, 2 runs (4 atoms): 7 to 9 s each on 4 vCPUs (Intel Xeon).", "VASP, AM05 relaxation, 2 runs (4 atoms): 36 s (250 k-points, 4 steps) and 50 s (13×13×13 k-mesh, 3 steps) on 16 vCPUs.", "VASP, AM05 single point with band energies (4 atoms, 686 k-points, bands at 78 k-points): 18 s on 16 vCPUs (Intel Xeon).", "Together these used 40 vCPU-minutes."]}}